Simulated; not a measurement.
{"title": "Y dissolved in Mo", "series": ["Guests in Mo, on the host's site", "Y in elemental metals, on the host's site"], "method": "Plane-wave PAW DFT in our DFT code, in a neutral periodic cell of the ideal crystal, of fixed size, at 0 K, with no zero-point energy or spin–orbit coupling. The learned potential PET-OMat-S 1.0 proposed starting structures, and gives none of the values. r²SCAN relaxed them with quicker settings: a 2×2×2 k-mesh, a smearing of 0.2 eV, coarser grids, larger cores for a host's late metals, and plane waves that fade out around 390 eV. r²SCAN's energies are single points at those structures, on a 5×5×5 mesh (interpolated from a coarser one) with that cutoff at 450 eV and a search for lower electronic and magnetic states, and are extrapolated from a smearing of 0.1 eV to none. PBEsol, RPBE and optB86b-vdW gave single points on the coarse mesh, with spin only where r²SCAN has moments and with those structures stretched to each one's own lattice, and take r²SCAN's correction for the mesh.", "definitions": "A solution energy is that of putting one guest atom in the crystal, and is positive where that costs energy. The guest comes from hexagonal close-packed Y. A removed host atom joins the host. A relaxation volume is by how much the defect would swell a free crystal, from the cell's pressure. The strain energy is roughly what that swelling would take off the solution energy, and hasn't been taken off. A route's highest saddle includes the making of any vacancy, and so is its activation energy in equilibrium, along its easiest direction. Routes and sites that aren't listed aren't compared, and may be lower.", "known_errors": "These solution energies haven't been checked against measurements. In metals, solutes' activation energies by vacancies were on average 6% off the measured ones, and their differences 74%. That misses our mark for the differences. In tests, a final mesh 1.6 times as dense moved 9 solution energies by 0.03 eV on average (0.9% of their size, and 0.06 eV at most). Cells of twice the size moved 15 solution energies by 0.05 eV on average (1.4% of their size, and 0.19 eV at most). VASP in our DFT code's place moved 9 solution energies by 0.01 eV on average (0.3% of their size, and 0.03 eV at most).", "host": {"name": "Mo", "structure": "body-centred cubic", "space_group": "Im-3m (229)", "r²SCAN lattice constants, Å": [3.151, 3.151, 3.151], "r²SCAN bulk modulus, GPa": 273, "supercell": "108 sites, at least 13.37 Å from their images"}, "sites": {"on the Mo site": {"solution energy, eV": {"r²SCAN": 1.6, "PBEsol": 1.39, "RPBE": 1.52, "optB86b-vdW": 1.3}, "agreement": "r²SCAN, PBEsol, RPBE and optB86b-vdW put it from 1.30 to 1.60 eV, a spread of 19% of r²SCAN's value.", "in r²SCAN": {"guest's nearest atoms' distances, Å": {"Mo": [2.81, 2.81, 2.81, 2.81, 2.81, 2.81, 2.81, 2.81, 3.19, 3.19, 3.19, 3.19, 3.19, 3.19]}, "guest's Bader charge, e": 1.23, "guest's Bader volume, Å³": 12.7, "guest's moment, μB": 0.0, "relaxation volume, Å³": 7.6, "those distances in the perfect crystal, Å": {"Mo": [2.73, 2.73, 2.73, 2.73, 2.73, 2.73, 2.73, 2.73, 3.15, 3.15, 3.15, 3.15, 3.15, 3.15]}, "guest's distance from the site, Å": 0.0, "largest move of a host atom, Å": 0.08, "strain energy of the fixed cell, eV": 0.03, "atoms around the guest (x y z from it, Å)": "Mo 1.62 1.62 1.62; Mo 1.62 1.62 -1.62; Mo 1.62 -1.62 1.62; Mo -1.62 1.62 1.62; Mo -1.62 -1.62 1.62; Mo -1.62 1.62 -1.62; Mo 1.62 -1.62 -1.62; Mo -1.62 -1.62 -1.62; Mo 3.19 0.00 0.00; Mo 0.00 0.00 3.19; Mo -3.19 0.00 0.00; Mo 0.00 0.00 -3.19; Mo 0.00 3.19 0.00; Mo 0.00 -3.19 0.00"}}}, "compared": {"each route's highest saddle over the guest on its lowest site, eV": {"by vacancies": {"r²SCAN": 4.18, "PBEsol": 4.01, "RPBE": 3.74, "optB86b-vdW": 3.87}}}, "run_times": ["r²SCAN relaxation of the perfect supercell, in our DFT code (108 atoms): 127 s on 16 vCPUs (AMD EPYC).", "r²SCAN single points at the full cutoff, on the fine mesh with a search for lower electronic states, and on the coarse mesh, in our DFT code, 2 runs (108 atoms): 882 to 920 s each on 16 vCPUs (AMD EPYC).", "single points in PBEsol, RPBE, optB86b-vdW, in our DFT code, 2 runs (108 atoms): 174 to 188 s each on 8 vCPUs (AMD EPYC).", "relaxations of a reference crystal or molecule in each functional, in our DFT code, 4 runs (1 to 2 atoms): 5 to 14 s each on 8 vCPUs (AMD EPYC).", "a search for single sites' forms with the learned potential PET-OMat-S 1.0, which only proposes structures (108 atoms): 55 s on 4 vCPUs (AMD EPYC).", "r²SCAN relaxations of one site, in our DFT code (108 atoms): 97 s on 8 vCPUs (AMD EPYC)."]}